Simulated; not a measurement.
{"material": "amorphous SiO₂/largely crystalline HfO₂ with an oxide layer of 75% Li and 25% W", "family": "dipole layers between amorphous silica and largely crystalline hafnia", "design": {"dopant": "Li", "codopant": "W", "share": 25}, "added_cations_1e14_per_cm2": {"Li": 5.44, "W": 1.81}, "method": "Learned potentials made this structure. NEP89 quenched the two films, and PET-MAD relaxed them, and then, with every mass set to 25 u, melted the middle of the stack at 5000 K, held it at 3200 K for 4.5 ps, cooled it to 1400 K in 9 ps and then to 100 K, and relaxed it. r²SCAN at 500 eV (PAW, Γ point, dipole correction) then relaxed it for up to 12 steps, towards 0.12 eV/Å. Atoms tagged 0 stayed where the potentials put them, and those tagged 2 moved as one body. The undoped stacks' and crystalline oxides' values were calculated beforehand in the DFT code, with the same PAW files. A threshold shift is the vacuum step of a blank, which is the same stack with a layer of HfO₂, less this stack's.", "check_against_measurements": "This method missed its check: for six elements, differences between mean shifts were 0.32 V off, where 0.25 was allowed and predicting no change gives 0.44. That supports a large change's direction, and not its size. The other quantities are unchecked. No measured shift was compared for Li. No measured shift was compared for W.", "limits": "There is no silicon channel, gate metal or fixed charge, and the layer was put at the interface by hand. The potentials have no explicit long-range electrostatics. PET-MAD's energies favour large dipoles more than r²SCAN's do, so it probably exaggerates differences between layers. The slab's free faces can set its gap. The melt's height is fixed by an assumed volume for each oxide, which the added thickness mostly repeats.", "note": "This is one small glass. Its step scatters from glass to glass by 0.6 to 1.2 V, depending on the layer, so only the mean of many is a prediction. A state's shares are as the DFT code divides it among the atoms, and another division would give other shares.", "zero_of_the_shifts": "The blank only adds HfO₂ to HfO₂, which should shift nothing, yet its vacuum step lies 0.26 ± 0.05 V from that of the stack with no layer, for an unknown cause. So the zero of these shifts is unsure by about that much, and those from the blank were mostly more negative than the measured ones.", "threshold_shift_of_all_cells_V": {"mean": -0.741, "standard_error": 0.079, "cells": 127, "mean_from_the_stack_with_no_layer": -0.474}, "r2SCAN": {"vacuum_step_hafnia_less_silica_eV": -0.162, "slab_gap_eV": 3.268, "highest_filled_state_shares": {"O": 0.95, "Si": 0.0, "Hf": 0.05, "W": 0.0, "Li": 0.0}, "lowest_empty_state_shares": {"O": 0.38, "Si": 0.0, "Hf": 0.09, "W": 0.53, "Li": 0.0}, "threshold_shift_V": -1.426, "largest_force_left_eV_per_angstrom": 0.083, "dopants": {"Li": {"effective_coordination_number": 3.35, "oxygen_bond_angstrom": 1.962, "share_of_its_oxygens_on_Si": 0.41, "share_of_its_oxygens_on_Hf": 0.71}, "W": {"effective_coordination_number": 4.42, "oxygen_bond_angstrom": 1.826, "share_of_its_oxygens_on_Si": 0.0, "share_of_its_oxygens_on_Hf": 0.8}}, "Si_O_Si_bridges": 44, "oxygens_on_one_Si": 8, "O_O_bonds": 0}, "structure_from_the_learned_potentials": {"cell_angstrom": [10.5, 10.5, 28.0], "elements": "O Si O O Si O O O O O O O Si Si O O Si Si O O Si O O O O O O Si Si O Si Si O Si Si Si O Si O O O Si Si O O O O O Si Si O O Si Si O O O O O O Si O O O O Si O O O O Si O O O O Hf O O Hf O O O O O O O Hf O O O O O O Hf O O O O Hf O O O Hf Hf O O Hf Hf O O O O O O O O Hf O Hf O Hf Hf O Hf O Hf O Hf O Hf Hf O Hf O O Hf O Hf Hf O O Hf O Hf O O O W O Li W Li O O O Li O Li Li Li O", "tags": "11101010001001110000010010011111101100010101111100010010000101001011001012222211221111222121212211221211112221111112122212222121211121212221121111111111111111111", "positions_angstrom": [[1.906, 5.592, 9.821], [1.298, 5.995, 13.831], [10.461, 1.306, 10.252], [10.174, 3.996, 5.072], [5.126, 1.691, 11.334], [6.128, 1.006, 5.55], [5.398, 1.583, 9.764], [4.032, 7.667, 8.173], [0.287, 7.834, 7.388], [8.171, 8.088, 7.737], [5.685, 0.308, 12.067], [9.475, 1.37, 5.463], [5.433, 10.312, 6.444], [2.914, 4.354, 9.328], [9.68, 9.144, 9.668], [9.562, 8.425, 13.717], [9.619, 8.668, 8.137], [2.504, 10.096, 6.706], [2.319, 4.42, 5.45], [2.261, 8.677, 5.903], [0.765, 8.012, 5.843], [6.78, 7.076, 9.718], [1.303, 0.606, 6.333], [10.314, 9.224, 5.232], [8.195, 7.35, 11.827], [5.412, 8.695, 6.126], [7.575, 3.194, 5.374], [1.58, 6.782, 10.91], [4.828, 9.413, 11.747], [4.236, 4.453, 10.289], [6.732, 7.015, 11.32], [9.298, 0.158, 10.252], [10.102, 3.941, 9.662], [4.936, 7.294, 6.869], [5.143, 4.39, 11.665], [0.615, 2.832, 10.333], [6.409, 2.52, 7.676], [6.594, 1.3, 8.737], [6.242, 6.45, 7.316], [2.013, 2.998, 9.49], [8.523, 5.543, 8.296], [9.467, 8.288, 12.115], [10.264, 0.127, 6.117], [7.958, 0.859, 9.587], [1.001, 3.141, 11.875], [3.691, 9.436, 12.87], [4.155, 4.404, 12.92], [5.73, 8.101, 11.958], [9.132, 2.937, 5.78], [0.816, 5.0, 5.704], [6.099, 10.469, 7.927], [2.382, 8.033, 10.279], [6.217, 2.586, 6.051], [9.75, 4.507, 8.169], [0.152, 7.46, 11.326], [9.269, 3.171, 7.384], [0.504, 5.069, 7.302], [4.152, 6.164, 5.992], [0.719, 6.55, 5.14], [4.405, 9.486, 10.179], [3.755, 4.588, 6.223], [2.042, 6.195, 12.359], [2.544, 9.824, 8.298], [3.454, 4.271, 7.787], [1.706, 7.341, 14.662], [7.463, 6.754, 8.309], [3.582, 1.865, 11.746], [5.984, 2.994, 11.778], [3.888, 0.28, 6.303], [4.923, 3.544, 5.724], [3.354, 8.737, 9.2], [9.679, 10.195, 7.58], [0.652, 9.006, 18.287], [2.784, 2.397, 20.908], [0.058, 2.389, 21.103], [4.188, 7.638, 21.398], [2.816, 0.64, 22.859], [8.068, 0.641, 22.86], [2.831, 0.897, 16.033], [2.968, 9.498, 16.943], [0.052, 5.885, 21.107], [8.062, 4.14, 22.874], [0.997, 10.434, 15.615], [6.56, 6.69, 17.437], [2.813, 1.582, 14.181], [10.21, 5.779, 13.912], [9.435, 4.136, 21.399], [2.812, 4.137, 22.869], [0.377, 0.634, 22.918], [1.481, 4.36, 18.614], [2.775, 5.883, 20.911], [4.239, 5.398, 17.201], [8.025, 5.883, 20.913], [8.17, 5.825, 18.622], [8.035, 2.399, 20.913], [0.058, 9.384, 21.099], [7.119, 6.632, 14.733], [1.593, 0.847, 18.93], [1.526, 2.388, 22.491], [8.065, 7.636, 22.864], [9.103, 0.695, 19.231], [5.623, 7.643, 22.928], [1.184, 8.412, 16.393], [8.986, 9.356, 18.285], [9.298, 4.196, 19.263], [4.464, 6.956, 15.13], [4.188, 4.14, 21.398], [6.777, 2.391, 22.495], [5.304, 9.388, 21.106], [5.976, 4.303, 15.815], [6.484, 1.852, 17.869], [9.046, 5.644, 16.827], [6.848, 4.201, 18.712], [4.007, 4.024, 19.283], [4.237, 0.297, 19.181], [0.373, 7.637, 22.923], [2.573, 3.236, 13.102], [5.628, 0.64, 22.921], [9.44, 7.634, 21.395], [5.621, 4.14, 22.927], [5.255, 3.634, 17.672], [4.194, 0.642, 21.394], [2.813, 7.636, 22.866], [6.772, 5.889, 22.498], [5.309, 2.392, 21.105], [9.064, 6.816, 15.143], [5.301, 5.891, 21.112], [2.474, 9.563, 18.93], [2.782, 9.387, 20.91], [2.892, 5.889, 18.699], [8.224, 2.504, 18.774], [1.323, 2.255, 16.632], [1.524, 9.384, 22.491], [9.031, 7.545, 19.222], [8.034, 9.387, 20.911], [2.355, 2.631, 18.81], [0.37, 4.135, 22.925], [9.445, 0.636, 21.393], [6.775, 9.388, 22.492], [7.024, 9.418, 17.884], [9.666, 8.213, 16.413], [1.521, 5.884, 22.495], [1.85, 6.723, 17.242], [5.539, 0.124, 17.652], [1.996, 4.668, 14.461], [9.311, 2.715, 17.058], [3.608, 7.705, 19.272], [5.812, 6.113, 15.908], [9.799, 1.695, 14.375], [9.367, 10.382, 13.715], [10.204, 1.418, 16.044], [3.423, 7.848, 13.818], [3.754, 2.266, 17.331], [9.203, 9.965, 11.782], [4.851, 0.369, 15.804], [10.433, 4.356, 17.494], [9.07, 0.155, 16.594], [2.907, 5.884, 15.828], [4.853, 0.28, 13.972], [2.61, 0.41, 12.617], [6.235, 5.56, 11.749]]}, "structure_after_r2SCAN": {"cell_angstrom": [10.5, 10.5, 28.0], "elements": "O Si O O Si O O O O O O O Si Si O O Si Si O O Si O O O O O O Si Si O Si Si O Si Si Si O Si O O O Si Si O O O O O Si Si O O Si Si O O O O O O Si O O O O Si O O O O Si O O O O Hf O O Hf O O O O O O O Hf O O O O O O Hf O O O O Hf O O O Hf Hf O O Hf Hf O O O O O O O O Hf O Hf O Hf Hf O Hf O Hf O Hf O Hf Hf O Hf O O Hf O Hf Hf O O Hf O Hf O O O W O Li W Li O O O Li O Li Li Li O", "tags": "11101010001001110000010010011111101100010101111100010010000101001011001012222211221111222121212211221211112221111112122212222121211121212221121111111111111111111", "positions_angstrom": [[1.908, 5.585, 9.817], [1.297, 5.99, 13.837], [10.457, 1.315, 10.24], [10.174, 3.996, 5.072], [5.129, 1.693, 11.324], [6.128, 1.006, 5.55], [5.391, 1.582, 9.752], [4.032, 7.667, 8.173], [0.287, 7.834, 7.388], [8.171, 8.088, 7.737], [5.692, 0.309, 12.044], [9.475, 1.37, 5.463], [5.433, 10.312, 6.444], [2.918, 4.35, 9.329], [9.69, 9.152, 9.661], [9.578, 8.411, 13.718], [9.619, 8.668, 8.137], [2.504, 10.096, 6.706], [2.319, 4.42, 5.45], [2.261, 8.677, 5.903], [0.765, 8.012, 5.843], [6.782, 7.086, 9.714], [1.303, 0.606, 6.333], [10.314, 9.224, 5.232], [8.2, 7.352, 11.818], [5.412, 8.695, 6.126], [7.575, 3.194, 5.374], [1.578, 6.773, 10.91], [4.829, 9.415, 11.741], [4.249, 4.457, 10.273], [6.736, 7.017, 11.318], [9.302, 0.161, 10.258], [10.11, 3.946, 9.657], [4.936, 7.294, 6.869], [5.149, 4.389, 11.656], [0.621, 2.836, 10.333], [6.409, 2.52, 7.676], [6.594, 1.3, 8.737], [6.242, 6.45, 7.316], [2.014, 2.995, 9.48], [8.523, 5.543, 8.296], [9.475, 8.28, 12.122], [10.264, 0.127, 6.117], [7.955, 0.856, 9.588], [1.008, 3.144, 11.871], [3.694, 9.449, 12.865], [4.156, 4.403, 12.903], [5.731, 8.104, 11.944], [9.132, 2.937, 5.78], [0.816, 5.0, 5.704], [6.099, 10.469, 7.927], [2.387, 8.016, 10.273], [6.217, 2.586, 6.051], [9.75, 4.507, 8.169], [0.152, 7.46, 11.311], [9.269, 3.171, 7.384], [0.504, 5.069, 7.302], [4.152, 6.164, 5.992], [0.719, 6.55, 5.14], [4.402, 9.486, 10.174], [3.755, 4.588, 6.223], [2.027, 6.179, 12.356], [2.544, 9.824, 8.298], [3.454, 4.271, 7.787], [1.706, 7.337, 14.659], [7.463, 6.754, 8.309], [3.589, 1.876, 11.739], [5.992, 2.995, 11.758], [3.888, 0.28, 6.303], [4.923, 3.544, 5.724], [3.35, 8.734, 9.202], [9.679, 10.195, 7.58], [0.648, 9.013, 18.284], [2.786, 2.377, 20.917], [0.06, 2.369, 21.112], [4.19, 7.619, 21.407], [2.818, 0.62, 22.868], [8.07, 0.621, 22.868], [2.844, 0.875, 16.024], [2.973, 9.484, 16.955], [0.054, 5.866, 21.116], [8.064, 4.12, 22.883], [1.02, 10.42, 15.581], [6.53, 6.685, 17.494], [2.832, 1.595, 14.178], [10.213, 5.754, 13.914], [9.437, 4.116, 21.407], [2.814, 4.118, 22.878], [0.379, 0.614, 22.927], [1.501, 4.325, 18.62], [2.778, 5.863, 20.92], [4.233, 5.379, 17.208], [8.027, 5.863, 20.922], [8.155, 5.805, 18.647], [8.037, 2.379, 20.922], [0.061, 9.364, 21.108], [7.122, 6.652, 14.782], [1.606, 0.827, 18.971], [1.528, 2.368, 22.5], [8.067, 7.617, 22.873], [9.101, 0.682, 19.235], [5.626, 7.623, 22.937], [1.178, 8.42, 16.405], [8.989, 9.343, 18.304], [9.292, 4.176, 19.267], [4.466, 6.984, 15.182], [4.19, 4.12, 21.407], [6.779, 2.372, 22.504], [5.307, 9.368, 21.115], [5.973, 4.305, 15.825], [6.482, 1.831, 17.869], [9.031, 5.616, 16.846], [6.842, 4.175, 18.722], [4.022, 3.992, 19.285], [4.248, 0.285, 19.192], [0.376, 7.617, 22.932], [2.576, 3.242, 13.113], [5.63, 0.62, 22.93], [9.442, 7.615, 21.404], [5.623, 4.12, 22.936], [5.261, 3.606, 17.674], [4.196, 0.622, 21.403], [2.815, 7.616, 22.874], [6.774, 5.869, 22.507], [5.311, 2.372, 21.114], [9.069, 6.77, 15.174], [5.303, 5.871, 21.121], [2.483, 9.545, 18.944], [2.784, 9.367, 20.919], [2.894, 5.873, 18.698], [8.215, 2.483, 18.787], [1.331, 2.213, 16.645], [1.527, 9.364, 22.499], [9.036, 7.524, 19.222], [8.036, 9.367, 20.92], [2.377, 2.6, 18.822], [0.373, 4.115, 22.933], [9.447, 0.616, 21.402], [6.777, 9.368, 22.501], [7.032, 9.426, 17.88], [9.663, 8.178, 16.412], [1.523, 5.864, 22.504], [1.848, 6.726, 17.256], [5.532, 0.105, 17.645], [2.01, 4.67, 14.466], [9.303, 2.69, 17.063], [3.606, 7.682, 19.276], [5.807, 6.115, 15.949], [9.796, 1.697, 14.377], [9.383, 10.359, 13.748], [10.205, 1.412, 16.047], [3.437, 7.888, 13.88], [3.769, 2.234, 17.322], [9.216, 9.962, 11.782], [4.857, 0.342, 15.789], [10.419, 4.336, 17.545], [9.112, 0.113, 16.586], [2.905, 5.905, 15.846], [4.889, 0.312, 13.971], [2.618, 0.428, 12.626], [6.242, 5.56, 11.736]]}, "run_times": ["melt and quench of 2 cells with the learned potential PET-MAD, 64 runs (161 atoms): 2,930 to 5,419 s each on 4 vCPUs (AMD EPYC, Intel Xeon).", "r²SCAN relaxation, 127 runs (161 atoms): 95 to 744 s each on 16 vCPUs (AMD EPYC, Intel Xeon).", "HSE06 single point, 4 runs (161 atoms): 447 to 603 s each on 16 vCPUs (AMD EPYC, Intel Xeon)."]}